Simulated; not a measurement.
{"material": "NiAl(110) on TiO₂(110) (rutile structure)", "family": "metal films on ceramics with which they would react", "design": {"metal": "NiAl(110)", "substrate": "TiO2(110)"}, "interface": "NiAl(110) on TiO₂(110) (rutile structure)", "metal_structure": "caesium chloride", "model": "A clean film on a clean face, at 0 K. It is strained to a common cell with at least six of its atoms to a layer, and never to a smaller one or a multiple of that, even where the two lattices match, so it usually meets the face at many different sites. The work of adhesion is the work to part them, or twice the metal's surface energy if that is less. The contact angle follows from it by the Young–Dupré equation.", "method": "r²SCAN+rVV10 with PAW, in the DFT code. The film was then moved to slabs of six and of seven layers, relaxed beforehand in the face's smallest cell. The work to part is the mean on those two, and the DFT structure and the distances are on seven layers. The ceramic's surface energy is the mean for slabs of six and of seven layers, which give 0.87 and 0.96 J/m², by r²SCAN+rVV10, with its own PAW datasets and a smooth cutoff centred on 540 eV. Those two had every atom free, 0.05 eV of smearing and a dipole correction. The metal's surface energy is for the film's own strain, by r²SCAN+rVV10, with its own PAW datasets and a smooth cutoff centred on 480 eV. The crystal was strained in the plane as the film is, and its planes' spacing was relaxed. A slab of eight such planes, with one cell in the plane and so no room to reconstruct, was relaxed, and counted from that crystal. With no strain that method gives 2.00 J/m², against 2.00 at 450 eV in the DFT code. Each material's crystal, the ceramic's surface energy and an insulator's band edges were calculated once beforehand, and aren't among this design's timed runs. The crystals and edges are from the DFT code.", "check_against_measurements": {"summary": "This method failed its check. On 45 pairs that would react, changes in the work of adhesion were 1.3 J/m² from those of liquid drops, mostly read at second hand, where 0.45 was allowed and predicting none gives 0.94. Under half of the large changes had the right sign. The drops' works were divided by 0.78, for temperature. A real drop lies on the products of its reaction, while this film lies on the unreacted crystal. The angle was not scored, and the height and any barrier are unchecked.", "properties": {}}, "warnings": ["There is no Hubbard U, and no spin unless the metal is a magnet, so electrons that pass to the oxide's cations are poorly described.", "The film is perfectly ordered, and none of its elements is let gather at a face. Its contact angle is only formal."], "caution": "Some of these results are doubtful; see the notes after them.", "work_of_adhesion_J_per_m2": 0.87, "work_to_part_J_per_m2": 0.87, "work_to_part_before_sides_relax_J_per_m2": null, "work_to_part_by_PET_MAD_J_per_m2": null, "given_back_as_sides_relax_J_per_m2": null, "contact_angle_degrees": 123, "metal_surface_energy_J_per_m2": 1.89, "ceramic_surface_energy_mean_of_both_faces_J_per_m2": 0.91, "first_layer_above_highest_ceramic_atom_angstrom": 1.43, "first_layer_to_nearest_ceramic_atom": {"Al–O": {"least_angstrom": 1.8, "mean_angstrom": 2.44, "film_atoms": 7, "film_atoms_near_the_least": 4, "near_means_within_angstrom": 0.35}, "Al–Ti": {"least_angstrom": 2.91, "mean_angstrom": 3.33, "film_atoms": 7, "film_atoms_near_the_least": 2, "near_means_within_angstrom": 0.35}, "Ni–O": {"least_angstrom": 1.97, "mean_angstrom": 2.84, "film_atoms": 7, "film_atoms_near_the_least": 2, "near_means_within_angstrom": 0.35}, "Ni–Ti": {"least_angstrom": 3.4, "mean_angstrom": 3.64, "film_atoms": 7, "film_atoms_near_the_least": 5, "near_means_within_angstrom": 0.35}}, "in_the_top_angstrom_of_a_cell_of_the_bare_face": "1 O", "area_angstrom2": 76.5, "film_principal_strains": [0.0181, -0.0699], "angle_as_laid_between_film_shortest_in_plane_bond_and_face_shortest_repeat_degrees": 23.7, "k_mesh": [4, 3, 1], "electron_barrier_with_HSE06_edges_eV": null, "ceramic_HSE06_gap_on_its_mesh_eV": 3.39, "barrier_range_over_the_middle_atoms_eV": null, "barrier_definition": "The bulk's HSE06 conduction edge, lined up on the electrostatic potential at the slab's middle atoms, less the slab's r²SCAN+rVV10 Fermi level. The range is the span of those atoms' line-ups. That span is between single sites of a thin, relaxed slab, and isn't the mean's error. In 173 test designs the innermost atoms alone moved the mean by at most about 0.25 eV.", "bulk_HSE06_and_r2SCAN_edges_seconds_on_16_CPUs": 7, "crystals": ["NiAl is indexed in Pm-3m, with a = 2.857 Å, as DFT relaxed it. It started from the Crystallography Open Database's entry 9008802, which PET-MAD relaxed first."], "structure_relaxed_by_PET_MAD": {"cell_angstrom": [[-6.482, 2.952, 0.0], [-6.482, -8.855, 0.0], [0.0, 0.0, 28.106]], "elements": ["O", "O", "O", "O", "Ti", "Ti", "Ti", "Ti", "Ti", "Ti", "Ti", "Ti", "O", "O", "O", "O", "O", "O", "O", "O", "O", "O", "O", "O", "O", "O", "O", "O", "Ti", "Ti", "Ti", "Ti", "Ti", "Ti", "Ti", "Ti", "O", "O", "O", "O", "O", "O", "O", "O", "O", "O", "O", "O", "O", "O", "O", "O", "Ti", "Ti", "Ti", "Ti", "Ti", "Ti", "Ti", "Ti", "O", "O", "O", "O", "O", "O", "O", "O", "O", "O", "O", "O", "Al", "Al", "Al", "Al", "Al", "Al", "Al", "Ni", "Ni", "Ni", "Ni", "Ni", "Ni", "Ni", "Al", "Al", "Al", "Al", "Al", "Al", "Al", "Ni", "Ni", "Ni", "Ni", "Ni", "Ni", "Ni", "Al", "Al", "Al", "Al", "Al", "Al", "Al", "Ni", "Ni", "Ni", "Ni", "Ni", "Ni", "Ni", "Al", "Al", "Al", "Al", "Al", "Al", "Al", "Ni", "Ni", "Ni", "Ni", "Ni", "Ni", "Ni"], "positions_angstrom": [[-9.721, -5.894, 5.5], [-9.721, -2.942, 5.5], [-3.239, 0.01, 5.5], [-3.239, -2.942, 5.5], [-6.48, -5.902, 6.844], [-6.48, -2.95, 6.844], [-12.962, -5.902, 6.844], [-6.48, 0.002, 6.844], [-9.721, -4.412, 6.58], [-3.239, -4.412, 6.58], [-9.721, -7.364, 6.58], [-3.239, -1.46, 6.58], [-11.76, -4.42, 6.556], [-5.279, -4.42, 6.556], [-5.279, 1.484, 6.556], [-5.279, -1.468, 6.556], [-7.681, -4.42, 6.554], [-7.681, -1.468, 6.554], [-7.681, -7.371, 6.554], [-1.199, -1.468, 6.554], [-9.721, -5.902, 8.021], [-9.721, -2.95, 8.021], [-3.239, 0.001, 8.021], [-3.239, -2.95, 8.021], [-6.482, -5.902, 8.69], [-6.482, -2.95, 8.69], [-6.482, -8.854, 8.69], [-6.482, 0.002, 8.69], [-9.723, -5.904, 9.963], [-9.723, -2.952, 9.963], [-3.241, 0.0, 9.963], [-3.241, -2.952, 9.963], [-6.482, -4.428, 9.963], [-6.482, -1.476, 9.963], [-6.482, -7.38, 9.963], [-6.482, 1.476, 9.963], [-8.454, -4.428, 9.963], [-8.454, -1.476, 9.963], [-8.454, -7.38, 9.963], [-1.972, -1.476, 9.963], [-10.991, -4.428, 9.963], [-4.509, -4.428, 9.963], [-4.509, 1.476, 9.963], [-4.509, -1.476, 9.963], [-6.461, -5.912, 11.322], [-6.477, -2.956, 11.288], [-6.46, -8.844, 11.312], [-6.506, -0.008, 11.28], [-9.756, -5.881, 12.007], [-9.756, -2.962, 12.128], [-3.221, -0.044, 12.038], [-3.258, -2.924, 12.023], [-6.496, -5.884, 13.187], [-6.479, -2.919, 13.134], [-6.506, -8.913, 13.168], [-6.51, -0.011, 13.117], [-9.649, -4.483, 13.242], [-3.268, -4.288, 13.172], [-9.717, -7.337, 13.277], [-3.268, -1.361, 13.364], [-11.7, -4.428, 13.675], [-5.212, -4.429, 13.414], [-5.246, 1.443, 13.336], [-5.245, -1.471, 13.394], [-7.729, -4.419, 13.416], [-7.772, -1.52, 13.397], [-7.714, -7.401, 13.404], [-1.263, -1.473, 13.42], [-9.688, -5.979, 14.554], [-9.766, -3.388, 14.985], [-3.328, 0.062, 14.625], [-3.204, -2.967, 14.552], [-14.934, -0.927, 16.281], [-11.368, -4.285, 15.572], [-13.949, -4.758, 16.445], [-13.04, -8.496, 16.485], [-16.78, -5.247, 16.31], [-15.841, -9.006, 16.323], [-12.197, -0.568, 16.434], [-7.43, -1.797, 16.646], [-10.392, -2.265, 16.661], [-13.068, -2.669, 16.546], [-12.107, -6.348, 16.606], [-15.878, -3.093, 16.537], [-14.838, -6.88, 16.696], [-17.798, -7.305, 16.715], [-8.903, -2.048, 18.53], [-11.711, -2.46, 18.565], [-14.475, -2.87, 18.513], [-13.504, -6.666, 18.581], [-10.742, -6.234, 18.536], [-16.309, -7.101, 18.555], [-19.097, -7.514, 18.616], [-13.545, -0.771, 18.567], [-9.828, -4.148, 18.487], [-12.605, -4.55, 18.581], [-18.147, -5.394, 18.56], [-15.4, -4.98, 18.489], [-14.464, -8.782, 18.553], [-10.74, -0.373, 18.485], [-14.921, -0.982, 20.586], [-11.217, -4.356, 20.586], [-13.995, -4.778, 20.586], [-13.069, -8.573, 20.586], [-16.773, -5.199, 20.586], [-15.847, -8.994, 20.586], [-12.143, -0.561, 20.586], [-7.513, -1.826, 20.586], [-10.291, -2.247, 20.586], [-13.069, -2.669, 20.586], [-12.143, -6.464, 20.586], [-15.847, -3.091, 20.586], [-14.921, -6.886, 20.586], [-17.699, -7.308, 20.586], [-8.902, -2.037, 22.606], [-11.68, -2.458, 22.606], [-14.458, -2.88, 22.606], [-13.532, -6.675, 22.606], [-10.754, -6.253, 22.606], [-16.31, -7.097, 22.606], [-19.088, -7.518, 22.606], [-13.532, -0.772, 22.606], [-9.828, -4.145, 22.606], [-12.606, -4.567, 22.606], [-18.162, -5.41, 22.606], [-15.384, -4.988, 22.606], [-14.458, -8.784, 22.606], [-10.754, -0.35, 22.606]]}, "structure_relaxed_by_DFT": {"cell_angstrom": [[-6.482, 2.952, 0.0], [-6.482, -8.855, 0.0], [0.0, 0.0, 41.19]], "elements": ["O", "O", "O", "O", "Ti", "Ti", "Ti", "Ti", "Ti", "Ti", "Ti", "Ti", "O", "O", "O", "O", "O", "O", "O", "O", "O", "O", "O", "O", "O", "O", "O", "O", "Ti", "Ti", "Ti", "Ti", "Ti", "Ti", "Ti", "Ti", "O", "O", "O", "O", "O", "O", "O", "O", "O", "O", "O", "O", "O", "O", "O", "O", "Ti", "Ti", "Ti", "Ti", "Ti", "Ti", "Ti", "Ti", "O", "O", "O", "O", "O", "O", "O", "O", "O", "O", "O", "O", "O", "O", "O", "O", "Ti", "Ti", "Ti", "Ti", "Ti", "Ti", "Ti", "Ti", "O", "O", "O", "O", "O", "O", "O", "O", "O", "O", "O", "O", "O", "O", "O", "O", "Ti", "Ti", "Ti", "Ti", "Ti", "Ti", "Ti", "Ti", "O", "O", "O", "O", "O", "O", "O", "O", "O", "O", "O", "O", "O", "O", "O", "O", "Ti", "Ti", "Ti", "Ti", "Ti", "Ti", "Ti", "Ti", "O", "O", "O", "O", "O", "O", "O", "O", "O", "O", "O", "O", "O", "O", "O", "O", "Ti", "Ti", "Ti", "Ti", "Ti", "Ti", "Ti", "Ti", "O", "O", "O", "O", "O", "O", "O", "O", "O", "O", "O", "O", "Al", "Al", "Al", "Al", "Al", "Al", "Al", "Ni", "Ni", "Ni", "Ni", "Ni", "Ni", "Ni", "Al", "Al", "Al", "Al", "Al", "Al", "Al", "Ni", "Ni", "Ni", "Ni", "Ni", "Ni", "Ni", "Al", "Al", "Al", "Al", "Al", "Al", "Al", "Ni", "Ni", "Ni", "Ni", "Ni", "Ni", "Ni", "Al", "Al", "Al", "Al", "Al", "Al", "Al", "Ni", "Ni", "Ni", "Ni", "Ni", "Ni", "Ni"], "positions_angstrom": [[-9.698, -5.886, 5.475], [-9.698, -2.934, 5.475], [-3.216, 0.018, 5.475], [-9.698, 0.018, 5.475], [-6.457, -5.886, 6.984], [-6.457, -2.934, 6.983], [0.025, 0.018, 6.983], [-6.457, 0.018, 6.983], [-9.698, -4.409, 6.535], [-9.698, -1.458, 6.534], [-3.216, 1.494, 6.535], [-9.698, 1.494, 6.535], [-11.718, -4.41, 6.644], [-11.718, -1.458, 6.644], [-5.236, 1.494, 6.644], [-11.718, 1.494, 6.644], [-7.678, -4.41, 6.644], [-7.678, -1.458, 6.644], [-1.197, 1.494, 6.644], [-7.678, 1.494, 6.644], [-9.698, -5.886, 8.025], [-9.698, -2.934, 8.025], [-3.216, 0.018, 8.025], [-9.698, 0.018, 8.024], [-6.468, -5.884, 21.859], [-6.467, -2.954, 21.841], [0.02, 0.033, 21.85], [-6.467, 0.023, 21.831], [-9.706, -5.883, 23.009], [-9.702, -2.935, 22.991], [-3.219, 0.019, 23.075], [-9.702, 0.025, 22.986], [-6.457, -4.423, 23.058], [-6.464, -1.465, 22.995], [0.021, 1.502, 23.07], [-6.46, 1.507, 23.014], [-8.424, -4.408, 23.169], [-8.428, -1.462, 23.151], [-1.943, 1.504, 23.153], [-8.421, 1.492, 23.121], [-10.978, -4.4, 23.129], [-10.977, -1.462, 23.147], [-4.5, 1.494, 23.13], [-10.985, 1.495, 23.108], [-6.434, -5.899, 24.479], [-6.454, -2.932, 24.411], [0.042, 0.03, 24.44], [-6.474, 0.012, 24.386], [-9.752, -5.86, 25.112], [-9.752, -2.944, 25.253], [-3.204, -0.015, 25.118], [-9.734, 0.067, 25.099], [-6.483, -5.855, 26.304], [-6.458, -2.893, 26.21], [-0.017, -0.044, 26.251], [-6.482, 0.004, 26.175], [-9.638, -4.448, 26.339], [-9.726, -1.3, 26.231], [-3.222, 1.556, 26.355], [-9.729, 1.607, 26.434], [-11.69, -4.415, 26.806], [-11.68, -1.441, 26.535], [-5.229, 1.466, 26.444], [-11.705, 1.505, 26.468], [-7.72, -4.397, 26.526], [-7.756, -1.481, 26.462], [-1.222, 1.475, 26.505], [-7.732, 1.495, 26.481], [-9.68, -5.984, 27.657], [-9.74, -3.421, 28.112], [-3.31, 0.06, 27.706], [-9.664, 0.005, 27.635], [-3.217, -5.887, 18.58], [-3.216, -2.93, 18.58], [3.264, 0.016, 18.583], [-3.219, 0.02, 18.584], [-6.456, -5.887, 19.812], [-6.457, -2.936, 19.793], [0.026, 0.02, 19.802], [-6.462, 0.02, 19.784], [-3.217, -4.402, 19.748], [-3.219, -1.438, 19.79], [3.268, 1.481, 19.758], [-3.217, 1.48, 19.802], [-5.188, -4.412, 19.859], [-5.191, -1.459, 19.863], [1.293, 1.496, 19.863], [-5.191, 1.496, 19.863], [-7.725, -4.41, 19.855], [-7.725, -1.46, 19.855], [-1.242, 1.497, 19.859], [-7.725, 1.495, 19.857], [-3.21, -5.884, 21.146], [-3.216, -2.94, 21.13], [3.268, 0.024, 21.139], [-3.211, 0.021, 21.14], [0.026, -5.887, 15.315], [0.025, -2.933, 15.314], [6.507, 0.018, 15.318], [0.025, 0.019, 15.317], [-3.215, -5.886, 16.455], [-3.217, -2.932, 16.462], [3.267, 0.016, 16.466], [-3.216, 0.019, 16.464], [0.024, -4.412, 16.589], [0.024, -1.454, 16.593], [6.508, 1.49, 16.602], [0.027, 1.496, 16.605], [-1.943, -4.41, 16.584], [-1.943, -1.457, 16.585], [4.539, 1.494, 16.586], [-1.944, 1.494, 16.587], [-4.487, -4.41, 16.585], [-4.488, -1.457, 16.583], [1.994, 1.494, 16.585], [-4.488, 1.494, 16.584], [0.027, -5.884, 17.872], [0.026, -2.934, 17.87], [6.508, 0.018, 17.878], [0.026, 0.018, 17.875], [3.266, -5.885, 12.035], [3.266, -2.933, 12.036], [9.748, 0.018, 12.035], [3.266, 0.017, 12.035], [0.025, -5.887, 13.397], [0.025, -2.934, 13.395], [6.508, 0.017, 13.4], [0.025, 0.018, 13.399], [3.266, -4.408, 13.212], [3.266, -1.458, 13.214], [9.748, 1.495, 13.208], [3.266, 1.492, 13.21], [1.289, -4.41, 13.319], [1.289, -1.458, 13.32], [7.771, 1.494, 13.319], [1.289, 1.494, 13.32], [-1.238, -4.41, 13.319], [-1.238, -1.458, 13.32], [5.244, 1.494, 13.32], [-1.238, 1.494, 13.32], [3.266, -5.886, 14.589], [3.266, -2.934, 14.59], [9.748, 0.018, 14.588], [3.266, 0.018, 14.59], [6.507, -5.886, 8.777], [6.507, -2.934, 8.777], [12.989, 0.018, 8.777], [6.507, 0.018, 8.778], [3.265, -5.886, 9.845], [3.265, -2.934, 9.846], [9.747, 0.018, 9.845], [3.265, 0.018, 9.845], [6.506, -4.41, 10.167], [6.506, -1.458, 10.168], [12.988, 1.494, 10.166], [6.506, 1.493, 10.168], [4.55, -4.41, 10.026], [4.55, -1.458, 10.026], [11.032, 1.494, 10.026], [4.55, 1.494, 10.026], [1.981, -4.41, 10.026], [1.981, -1.458, 10.026], [8.463, 1.494, 10.026], [1.981, 1.494, 10.026], [6.507, -5.886, 11.343], [6.507, -2.934, 11.344], [12.988, 0.018, 11.344], [6.507, 0.018, 11.344], [-14.915, -0.955, 29.385], [-11.359, -4.293, 28.681], [-13.938, -4.757, 29.515], [-13.043, -8.506, 29.559], [-16.779, -5.289, 29.386], [-15.854, -8.986, 29.407], [-12.199, -0.582, 29.496], [-7.442, -1.803, 29.762], [-10.386, -2.257, 29.744], [-13.042, -2.685, 29.692], [-12.113, -6.357, 29.73], [-15.886, -3.124, 29.605], [-14.806, -6.883, 29.792], [-17.843, -7.316, 29.814], [-8.921, -2.046, 31.62], [-11.703, -2.459, 31.661], [-14.488, -2.88, 31.599], [-13.506, -6.67, 31.687], [-10.73, -6.251, 31.626], [-16.314, -7.106, 31.623], [-19.108, -7.521, 31.723], [-13.56, -0.78, 31.631], [-9.842, -4.154, 31.552], [-12.602, -4.555, 31.667], [-18.154, -5.401, 31.633], [-15.391, -4.994, 31.556], [-14.468, -8.785, 31.618], [-10.76, -0.363, 31.565], [-14.927, -0.984, 33.668], [-11.223, -4.358, 33.668], [-14.001, -4.779, 33.668], [-13.075, -8.575, 33.668], [-16.779, -5.201, 33.668], [-15.853, -8.996, 33.668], [-12.149, -0.562, 33.668], [-7.519, -1.828, 33.668], [-10.297, -2.249, 33.668], [-13.075, -2.671, 33.668], [-12.149, -6.466, 33.668], [-15.853, -3.093, 33.668], [-14.927, -6.888, 33.668], [-17.705, -7.31, 33.668], [-8.908, -2.038, 35.689], [-11.686, -2.46, 35.689], [-14.464, -2.882, 35.689], [-13.538, -6.677, 35.689], [-10.76, -6.255, 35.689], [-16.316, -7.099, 35.689], [-19.094, -7.52, 35.689], [-13.538, -0.773, 35.689], [-9.834, -4.147, 35.689], [-12.612, -4.569, 35.689], [-18.168, -5.412, 35.689], [-15.39, -4.99, 35.689], [-14.464, -8.786, 35.689], [-10.76, -0.352, 35.689]]}, "notes_on_the_results": {"warnings": ["The first layer has been pulled out of shape. For 1 of its 7 Al, the nearest atom of the film's other layers is 3.25 Å away, against 2.46 Å as it was laid. Parting the film just behind that layer wasn't calculated.", "The ceramic's top, from which the height is taken, is at its highest O, and 0.56 Å above the bare face's. Of the atoms in its outer 1 Å, 4 of 5 O have risen by 0.10 to 0.56 Å. The rest have kept their heights within 0.1 Å.", "The energies of rutile's (110) slabs swing between odd and even numbers of layers. The work to part is 0.79 J/m² on six layers and 0.94 on seven, and thicker slabs weren't tried under this film.", "To fit the cell, the film's area is reduced by over 5%. The metal's surface energy is that strained film's. The comparison with measurements used unstrained ones, so it doesn't test this one.", "The work to part, the contact angle and any cap on the work of adhesion are the strained film's too. A thick film or a drop would shed the strain, and its values would need a less strained cell.", "By PET-MAD's energies of known phases, these two would react, by 0.10 eV an atom. This is their contact before any new phase has grown."], "why_null": "work_to_part_before_sides_relax_J_per_m2, work_to_part_by_PET_MAD_J_per_m2 and given_back_as_sides_relax_J_per_m2 weren't calculated for the slabs that give the work to part. Values of electron_barrier_with_HSE06_edges_eV and barrier_range_over_the_middle_atoms_eV that aren't known to be sound are left out."}, "run_times": ["search of a film's placings with PET-MAD (128 atoms): 86 s on 16 vCPUs (AMD EPYC).", "r²SCAN+rVV10 relaxation of a slab, 5 runs (56 to 128 atoms): 41 to 827 s each on 16 vCPUs (AMD EPYC).", "r²SCAN+rVV10 relaxation of a joined cell, 2 runs (200 to 224 atoms): 465 to 1,042 s each on 32 vCPUs (AMD EPYC, Intel Xeon).", "r²SCAN+rVV10 relaxation of a bare slab, 2 runs (144 atoms): 283 to 1,107 s each on 16 vCPUs (Intel Xeon).", "r²SCAN+rVV10 relaxation of a bare film in the DFT code, 4 runs (56 atoms): 47 to 205 s each on 16 vCPUs (AMD EPYC, Intel Xeon).", "r²SCAN+rVV10 relaxation of a bare slab, 2 runs (168 atoms): 64 to 595 s each on 32 vCPUs (AMD EPYC, Intel Xeon).", "r²SCAN+rVV10 relaxation of a metal's crystal and slab, 2 runs (16 atoms): 19 to 32 s each on 16 vCPUs (AMD EPYC)."]}